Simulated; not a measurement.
{"formula": "MnPd4Al", "space_group": "Cmmm", "property": "altermagnetism and spin splitting", "method": {"name": "r²SCAN", "program": "dft", "known_error": "Its classing of a given order agreed with a second analysis for all 137 antiferromagnets in our tests, so it is as sure as the calculated order and structure."}, "notes": ["The remaining notes are on the crystal's structure and ground state.", "r²SCAN can give a metal moments that are too large, or that the real one lacks, and can choose the wrong order."], "values": {"is_altermagnet": false, "largest_spin_moment_within_a_sphere_μB": 4.02}, "structure": {"cell": {"a": 4.131, "b": 10.285, "c": 4.125}, "sites": [["Mn", "2a", 0, 0, 0], ["Pd", "4i", 0, 0.346, 0], ["Pd", "4j", 0, 0.1548, 0.5], ["Al", "2c", 0.5, 0, 0.5]], "relaxed_in": "r²SCAN", "starting_structure": "a calculated one from the Alexandria database"}, "ground_state": {"method": "r²SCAN", "program": "dft", "energy_above_hull_meV_per_atom": 32, "magnetic_order": "antiferromagnetic"}, "notes_on_the_results": {"notes": ["In the calculated order, spins are opposed in 1/4 of the Mn–Mn pairs at 4.13 Å and in none at 5.54 Å. The real crystal's pattern can be another.", "It isn't an altermagnet, since a translation takes one spin's atoms to the other's, which makes the two spins' bands the same at every k-point. None of the orders that were searched is one."]}}